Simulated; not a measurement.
{"formula": "Nd6N3S4Br", "space_group": "Pnma", "property": "band gap", "method": {"name": "HSE06, without phonons or spin–orbit coupling", "program": "our DFT code", "known_error": "In our tests on six semiconductors with 4f electrons in the core, HSE06's gap was narrower than the measured one, mostly an edge of absorption, by 0.35 eV on average and by up to 0.6."}, "notes": ["Real 4f levels can lie within the gap, and absorb light below it.", "Coordinates of k are in the reciprocal axes of the conventional cell.", "The remaining notes are on the crystal's structure and ground state.", "Nd is calculated as trivalent, with its 4f electrons held in the core, so their moment and levels are left out. Its PAW file is pslibrary's, regenerated with an added f projector that was set by agreement with VASP."], "structure": {"cell": {"a": 11.513, "b": 4.023, "c": 27.334}, "sites": [["Nd", "4c", 0.0578, 0.25, 0.0781], ["Nd", "4c", 0.0616, 0.25, 0.8073], ["Nd", "4c", 0.0991, 0.25, 0.5354], ["Nd", "4c", 0.1247, 0.25, 0.2833], ["Nd", "4c", 0.2562, 0.25, 0.6709], ["Nd", "4c", 0.2519, 0.25, 0.9359], ["N", "4c", 0.3872, 0.25, 0.7377], ["N", "4c", 0.4015, 0.25, 0.986], ["N", "4c", 0.4389, 0.25, 0.6253], ["S", "4c", 0.2929, 0.25, 0.102], ["S", "4c", 0.3089, 0.25, 0.362], ["S", "4c", 0.3573, 0.25, 0.4941], ["S", "4c", 0.3641, 0.25, 0.2353], ["Br", "4c", 0.4614, 0.25, 0.8627]], "relaxed_in": "r²SCAN", "starting_structure": "a measured one from the Crystallography Open Database"}, "values": {"band_gap_eV": 2.13, "gap_type": "indirect", "valence_top_at": "zone-boundary point k = (0, 0.5, 0.5)", "conduction_bottom_at": "Γ", "least_direct_gap_eV": 2.4, "least_direct_gap_at": "Γ"}, "ground_state": {"method": "r²SCAN", "program": "our DFT code", "energy_above_hull_meV_per_atom": 0, "band_gap_eV": 1.55, "magnetic_order_without_4f_moments": "none"}, "run_times": {"this_property": ["Our DFT code, HSE06 single point with band energies (56 atoms, 6 k-points, bands at 6 k-points): 31 min on 32 vCPUs (Intel Xeon)."]}}